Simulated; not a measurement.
{"formula": "CaFeTi(PO4)3", "space_group": "R3c", "property": "band gap and magnetic moments under pressure", "method": {"name": "r²SCAN+U (U = 2.5 eV on Fe and 1.4 eV on Ti), from cells of slightly less and more volume with the shape and atoms relaxed, at 0 K", "program": "dft", "known_error": "In our tests of r²SCAN on nine mostly stiff crystals without moments, the gap's dE/d ln V was on average 1.0 eV from the measured one and its dE/dP 7 meV per GPa, though a soft crystal's error per GPa can be many times that, and those tests say nothing of a magnet's slopes."}, "notes": ["The remaining notes are on the crystal's structure and ground state.", "In our tests on oxides, the gap in r²SCAN with a U missed measured ones by 0.5 eV on average, and was about as often too wide as too narrow.", "r²SCAN+U can choose the wrong magnetic order, or give one to a crystal that really has none."], "structure": {"cell": {"a": 8.578, "c": 21.729}, "sites": [["Ca", "6a", 0, 0, 0], ["Fe", "6a", 0, 0, 0.145], ["Ti", "6a", 0, 0, 0.3508], ["P", "18b", 0.043, 0.375, 0.4137], ["O", "18b", 0.0099, 0.1995, 0.6891], ["O", "18b", 0.0288, 0.1879, 0.4143], ["O", "18b", 0.1524, 0.4721, 0.4722], ["O", "18b", 0.1631, 0.4791, 0.7487]], "relaxed_in": "r²SCAN+U (U = 2.5 eV on Fe and 1.4 eV on Ti)", "starting_structure": "a calculated one from the Materials Project"}, "values": {"gap_slope_with_pressure_meV_per_GPa": 31.4, "gap_slope_with_log_volume_eV": -4.25, "least_direct_gap_slope_with_log_volume_eV": -4.25, "log_moment_slope_with_log_volume": 0.02, "hydrostatic_bulk_modulus_GPa": 135}, "ground_state": {"method": "r²SCAN+U", "program": "dft", "energy_above_hull_meV_per_atom": 0, "band_gap_eV": 2.86, "magnetic_order": "antiferromagnetic"}, "notes_on_the_results": {"notes": ["With 2% less and more volume (steps of 0.02 in ln V), and the shape and atoms relaxed, in the same magnetic order, the pressure changes by +2.82 and −2.58 GPa, which is a bulk modulus of 135 GPa. Each 1% of volume changes a by 0.32% and c by 0.37%.", "The r²SCAN+U gap changes by +85 meV when squeezed and by −85 meV when stretched, so dE/d ln V is −4.25 eV and dE/dP is 31.4 meV per GPa.", "The gap stays direct, so the least direct gap has nearly the same slope.", "The integral of the spin density's size, which is 0.27 μB per atom, changes by −0.04% when squeezed and by +0.04% when stretched, so d ln m/d ln V is 0.02."]}, "run_times": {"this_property": ["r²SCAN+U relaxation in a fixed cell, 5 runs (36 atoms, 108 k-points, spin-polarised): from 74 s (2 steps) to 2.1 min (6 steps) on 16 vCPUs (AMD EPYC), summing to 8.5 min.", "r²SCAN+U single point with band energies, 3 runs (36 atoms, 108 k-points, bands at 30 k-points, spin-polarised): 57 to 74 s each on 16 vCPUs (AMD EPYC), summing to 3.2 min.", "Together these used 3.1 vCPU-hours."]}}